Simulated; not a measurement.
{"formula": "MgCo6GaC2", "space_group": "Fm-3m", "property": "magnetic ground state among collinear orders", "method": {"name": "r²SCAN", "program": "dft", "known_error": "On metals of V to Ni other than oxides and halides in our tests, it told rightly whether a magnet has a net moment or is an antiferromagnet in 82 of 96, made strong magnets' net moments 14% too large on average, and gave moments to 13 of 22 that have no magnetic order. Its competing phases and elements may have used any of our builds. Put on one zero, their energies agreed within 0.13 meV per atom in nine of ten, but about one magnetic run in fifty ended in another state."}, "notes": ["The moments are spins alone, and a site's is that within a sphere whose radius is about 0.4 of its atom's shortest bond.", "The polarisation is averaged over about 0.1 eV.", "Moments that are too large can reverse the polarisation's sign, as they do in iron.", "r²SCAN puts the magnetic metals Cr, Fe and Co too low in energy beside many of their compounds, so one that has been made can seem unstable, most of all where that element is among its competing phases.", "In our tests r²SCAN made most magnetic metals' net moments too large, a few by over half. A weak moment can be several times too large, and even a large one may not be real."], "caution": "Some of these results are doubtful; see the notes after them.", "structure": {"cell": {"a": 7.494}, "sites": [["Mg", "4a", 0, 0, 0], ["Co", "24d", 0, 0.25, 0.25], ["Ga", "4b", 0.5, 0.5, 0.5], ["C", "8c", 0.25, 0.25, 0.25]], "relaxed_in": "r²SCAN", "starting_structure": "a calculated one, made by putting other elements into a structure from the Materials Project or the Crystallography Open Database and relaxing it with the learned potential PET-OMat"}, "values": {"magnetic_order": "ferromagnetic", "kind_of_order_is_decided_in_this_method": true, "net_moment_μB_per_formula_unit": 5.61, "magnetisation_T": 0.62, "site_moments_μB": {"Mg": -0.06, "Co": 0.99, "Ga": -0.04, "C": -0.03}, "spin_polarisation_at_fermi_level_percent": 11, "list_of_orders": [{"order": "parallel spins", "energy_meV_per_magnetic_atom": 0}, {"order": "spins opposed in 1/3 of the Co–Co pairs at 2.65 Å and 1/3 of the other Co–Co pairs at 3.75 Å", "energy_meV_per_magnetic_atom": 7.4}, {"order": "spins opposed in none of the Co–Co pairs at 2.65 Å and half of the other Co–Co pairs at 3.75 Å (1.1 μB on only 2/3 of the Co)", "energy_meV_per_magnetic_atom": 13.6}]}, "ground_state": {"method": "r²SCAN", "program": "dft", "energy_above_hull_meV_per_atom": 100}, "notes_on_the_results": {"notes": ["By their coarse meshes of k-points, the list's energies can be several meV off.", "This is the lowest state found from ten collinear starts. The list's distances and energies, per Co, are from rougher runs with fewer k-points, on the structure relaxed from parallel spins. With the two compared states relaxed and with the full k-points, the best other state lies 5.9 meV per Co higher. The list leaves out further states, from +15.9 up."]}}